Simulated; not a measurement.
{"formula": "LaNi2Al3", "space_group": "Cmcm", "property": "Bader charges", "method": {"name": "r²SCAN, with Bader's analysis of the density", "program": "our DFT code", "known_error": "In our tests on over 100 crystals, our DFT code's and VASP's mean charges of an element differed by 0.01 e in the median, and by about 0.3 e at most, in perchlorates, where our DFT code's match a calculation with all the electrons."}, "notes": ["Sites are numbered by element in the order of the structure's list, and are given only where an element's atoms differ by 0.05 e or more.", "A Bader charge is not an oxidation state: in a salt it's usually smaller, and in an alloy it also counts how the atoms share the space.", "Our own script averages the atoms' charges, and gives any maximum of the density on a bond between two like atoms of a non-metal or metalloid to those atoms.", "Electrons between the atoms, as in an electride, count as an atom's unless the density has a maximum there."], "caution": "The crystal's structure or ground state is in some doubt; see the notes after the results.", "values": {"mean_charges_e": {"La": 1.25, "Ni": -2.3, "Al": 1.12}, "charges_of_unlike_sites_e": {"Al1": 1.21, "Al2": 1.07}, "mean_basin_volumes_Å3": {"La": 23.1, "Ni": 22.3, "Al": 11.1}}, "structure": {"cell": {"a": 10.204, "b": 7.768, "c": 5.098}, "sites": [["La", "4c", 0, 0.1498, 0.25], ["Ni", "8e", 0.3012, 0, 0], ["Al", "4c", 0, 0.5619, 0.25], ["Al", "8g", 0.1991, 0.7772, 0.25]], "relaxed_in": "r²SCAN", "starting_structure": "a measured one from the Crystallography Open Database"}, "ground_state": {"method": "r²SCAN", "program": "our DFT code", "energy_above_hull_meV_per_atom": 0, "magnetic_order": "none"}, "notes_on_the_results": {"notes": ["The remaining notes are on the crystal's structure and ground state.", "Learned potentials relaxed some other structures of this formula and put them higher, and DFT didn't calculate them, so one may still be lower."]}, "run_times": {"this_property": ["Our DFT code, r²SCAN single point with Bader charges (12 atoms, 480 k-points): 15 s on 16 vCPUs (AMD EPYC)."]}}